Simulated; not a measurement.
{"formula": "Zr5Pb3", "space_group": "P6_3/mcm", "property": "relaxed structure and ground state", "method": {"name": "revPBE+D3", "program": "dft", "in_general": "The crystal is relaxed with density functional theory in a plane-wave PAW code, using revPBE+D3, with spin. That is revPBE, a GGA functional, with the D3(BJ) correction for dispersion forces. DFT starts from a learned potential's guess (PET-MAD or PET-OMat) where that lies near the starting structure, and from the starting structure too where the guess goes far. A few collinear magnetic orders are tried wherever a moment survives, and the relaxation keeps the starting symmetry unless such an order lowers it. All this is at 0 K, for perfectly ordered crystals, without zero-point energy, spin–orbit coupling or a Hubbard U."}, "structure": {"cell": {"a": 8.521, "c": 5.761}, "sites": [["Zr", "4d", "1/3", "2/3", 0], ["Zr", "6g", 0.2424, 0, 0.25], ["Pb", "6g", 0.6076, 0, 0.25]], "relaxed_in": "revPBE+D3", "starting_structure": "a measured one from the Crystallography Open Database", "before_relaxation": {"space_group": "P6_3/mcm", "cell": {"a": 8.529, "c": 5.852}, "sites": [["Zr", "4d", "1/3", "2/3", 0], ["Zr", "6g", 0.25, 0, 0.25], ["Pb", "6g", 0.61, 0, 0.25]]}}, "values": {"volume_Å3_per_atom": 22.64, "density_g_per_cm3": 9.88, "formation_energy_eV_per_atom": -0.312, "band_gap_eV": 0.0, "magnetic_order": "none"}, "measured": ["Measured at an unlisted temperature: a = 8.529 Å and c = 5.852 Å (Monatshefte für Chemie 84, 169, 1953; COD 1522609). The relaxed volume is 1.7% smaller. In the measured cell, the relaxed fractional coordinates put every atom within 0.07 Å of its measured place."], "notes_on_the_results": {"notes": ["Relaxed Zr₅Pb₃: space group P6_3/mcm, 16 atoms in the primitive cell, 22.64 Å³ per atom, 9.88 g/cm³", "Neighbours: Zr1 has 8 Zr (2 at 2.88 and 6 at 3.60 Å) and 6 Pb at 2.99 Å. Zr2 has 5 Pb (2 at 2.92, 1 at 3.11 and 2 at 3.15 Å) and 10 Zr (4 at 3.54, 2 at 3.58 and 4 at 3.60 Å). Pb has 9 Zr at 2.92 to 3.15 Å and 2 Pb at 3.41 Å.", "Formation energy: −0.312 eV per atom, from hcp Zr (space group P6_3/mmc) and fcc Pb (space group Fm-3m).", "Magnetism: no moments. No lower state came from starting with parallel or opposed spins.", "Band gap (revPBE+D3): none, so it is a metal. The density of states at the Fermi level, averaged over about 0.1 eV, is 0.61 per eV per atom."]}, "run_times": {"this_calculation": ["revPBE+D3 single point, 10 runs (16 atoms): from 10 s (96 k-points, light settings) to 31 s (96 k-points, spin-polarised, light settings) on 4 vCPUs (Intel Xeon), summing to 3.5 min.", "revPBE+D3 single point, 2 runs (16 atoms, 96 k-points, spin-polarised, light settings): 15 to 18 s each on 16 vCPUs (AMD EPYC).", "revPBE+D3 relaxation (16 atoms, 175 k-points, 5 steps): 8 s on 16 vCPUs (AMD EPYC).", "revPBE+D3 single point with band energies (16 atoms, 175 k-points, bands at 78 k-points): 17 s on 16 vCPUs (AMD EPYC).", "s-dftd3, D3 dispersion energies at several volumes (16 atoms): 1 s on 4 vCPUs (AMD EPYC).", "Together these used 29 vCPU-minutes."]}}